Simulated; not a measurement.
{"formula": "CrMn6Al5", "space_group": "Cmmm", "property": "orbital make-up of the electronic states", "method": {"name": "r²SCAN, with Löwdin's projections of the states", "program": "our DFT code", "known_error": "In our tests on 61 crystals, our DFT code and VASP agreed within 0.05 eV on a centre and 1 point on a share nine times in ten, but another choice of orbitals often changes a share by 10 to 60% of itself, and typically moves a centre by 0.1 eV, or by 0.3 for an early metal's d and 0.7 for a metal's p."}, "notes": ["Our DFT code projects the states on free atoms' orbitals, made orthogonal by Löwdin's method, and our own script averages over energy, so counts and shares are approximate.", "A shell's centre is the mean energy of the middle 80% of its filled states, over all its element's atoms, and its marks are the means around their 10% and 90% points. Its count includes its share of the bonds, so a formally empty shell has one too.", "Energies are from the Fermi level, and states are counted down to −12 eV, or −17 for Cr 3d and Al 3p. A shell may have gaps between its marks, so its centre is a mean and needn't be a level. Weight in a distant band can pull a mark far out, and the centre too.", "Densities of states are of both spins, and are converged to about 5%, except beside narrow peaks and in dips. Those at the Fermi level are averaged over about 0.1 eV, so beside a steep edge they take in its tail.", "The rest of the states lies in shells that aren't named, such as most elements' outer s, or in no orbital, as between the atoms. Most metals' empty p shells aren't projected on, so their neighbours' counts and shares take in part of that weight.", "The remaining notes are on the crystal's structure and ground state.", "r²SCAN puts the magnetic metals Cr, Fe and Co too low in energy beside many of their compounds, so one that has been made can seem unstable, most of all where that element is among its competing phases.", "r²SCAN can give a metal moments that are too large, or that the real one lacks, and can choose the wrong order.", "r²SCAN's large moments on Mn made several metals' volumes over 5% too large in our tests."], "structure": {"cell": {"a": 3.903, "b": 11.732, "c": 7.164}, "sites": [["Cr", "2a", 0, 0, 0], ["Mn", "4l", 0, 0.5, 0.2497], ["Mn", "8n", 0, 0.1671, 0.2504], ["Al", "2d", 0, 0, 0.5], ["Al", "4i", 0, 0.3351, 0], ["Al", "4j", 0, 0.3341, 0.5]], "relaxed_in": "r²SCAN", "starting_structure": "a calculated one from the Alexandria database"}, "values": {"filled_shells": {"Cr 3d": {"electrons_per_atom": 5.0, "centre_eV": -2.57, "lower_mark_eV": -4.1, "upper_mark_eV": -1.0}, "Mn 3d": {"electrons_per_atom": 5.8, "centre_eV": -2.4, "lower_mark_eV": -4.2, "upper_mark_eV": -0.7}, "Al 3p": {"electrons_per_atom": 2.5, "centre_eV": -3.6, "lower_mark_eV": -7.3, "upper_mark_eV": -0.9}}, "states_at_the_fermi_level_per_eV_per_atom": 0.49, "mean_states_per_eV_per_atom_in_ranges_from_the_fermi_level": {"−1.5 to 0 eV": 0.67, "−0.3 to 0 eV": 0.64, "0 to 0.3 eV": 0.43, "0 to 1.5 eV": 0.59}, "shares_at_the_fermi_level_percent": {"Mn 3d": 65, "Al 3p": 16, "Cr 3d": 7, "the rest": 12}, "states_at_the_fermi_level_per_eV_per_atom_of_its_element": {"Cr 3d": 0.44, "Mn 3d": 0.64, "Al 3p": 0.19}}, "ground_state": {"method": "r²SCAN", "program": "our DFT code", "energy_above_hull_meV_per_atom": 17, "magnetic_order": "antiferromagnetic"}, "notes_on_the_results": {"notes": ["Within 1.5 eV of the Fermi level the density of states, per eV and atom and averaged over about 0.1 eV, is highest (0.97) at the upper end of that range. Within 1.5 eV of the Fermi level it is lowest (0.42) at +0.15 eV."]}, "run_times": {"this_property": ["Our DFT code, r²SCAN single point with density of states (24 atoms, 300 k-points, 1,620-point k-mesh for the density of states, spin-polarised): 1.9 min on 16 vCPUs (AMD EPYC)."]}}